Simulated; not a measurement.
{"formula": "InGaO3", "space_group": "R-3", "property": "point defect", "of": {"defect": "interstitial Ga"}, "method": {"name": "r²SCAN supercell at one k-point, searched from several starting structures in PBEsol, relaxed in VASP, given its energies by single points in our DFT code, corrected for its size, and set against HSE06's band edges", "program": "VASP 6.6.1 for the supercells' structures, with our DFT code for their energies, our DFT code for the band edges and the permittivity, and pydefect 0.10.1 for the correction", "known_error": "This sort of defect wasn't checked systematically, but donors' levels deeper than 0.1 eV were 0.4 eV from measured ones on average, and anion vacancies' 0.6 eV; formation energies were 0.5 eV off for Schottky and Frenkel pairs, nearly all in halides, and a like calculation of neutral oxygen vacancies was 0.8 eV off. All those tests but the oxygen vacancies' had VASP's energies for the supercells, and not our DFT code's. The cells weren't relaxed again in our DFT code, which would usually change the energies only slightly."}, "notes": ["Charges from +3 to +1 were calculated, in a supercell of 80 atoms whose images lie 10.5 Å apart. There, at one mean-value k-point, away from Γ, VASP relaxed six defect structures with PBEsol, and then, with r²SCAN, the best at each charge that the defect held. A relaxation stops, often at its first step in the second functional, once it is predicted to gain under 4 meV more in the first or 8 meV in the second, and that gain is counted. One that runs out of steps may have up to 50 meV left. The size correction (after Kumagai and Oba) uses a static permittivity of 12.1 to 16.2 by axis.", "The remaining notes are on the crystal's structure and ground state.", "The gap of an oxide of Zn, Cd, In or tetravalent Sn in r²SCAN is often half the real one."], "caution": "Some of these results are doubtful; see the notes after them.", "structure": {"cell": {"a": 5.226, "c": 14.113}, "sites": [["In", "6c", 0, 0, 0.1382], ["Ga", "6c", 0, 0, 0.3504], ["O", "18f", 0.0223, 0.3797, 0.9216]], "relaxed_in": "r²SCAN", "starting_structure": "a calculated one from the Alexandria database"}, "values": {"host_band_gap_eV": 3.42, "stable_charges": [3, 2, 1, 0], "further_charges_may_be_stable": true, "transition_levels": [{"charges": "+3/+2", "above_valence_band_eV": 3.27, "below_conduction_band_eV": 0.15, "kind": "shallow donor"}, {"charges": "+2/+1", "above_valence_band_eV": 3.35, "below_conduction_band_eV": 0.07, "kind": "shallow donor"}, {"charges": "+1/0", "above_valence_band_eV": 3.4, "below_conduction_band_eV": 0.02, "kind": "shallow donor"}], "formation_energy_with_fermi_level_at_valence_band_top_eV": {"+3": -7.24, "+2": -3.98, "+1": -0.63, "0": 2.77}, "formation_energy_with_fermi_level_in_mid_gap_eV": -2.12, "growth_for_these_energies": {"favours_the_defect": "most", "chemical_potentials_from_elements_at_0_K_eV": {"Ga": -0.62}, "in_equilibrium_with": ["the phases into which the crystal would decompose, in its place", "solid Ga₂O₃ from the Materials Project", "solid InO from Alexandria"]}, "opposite_growth": {"chemical_potentials_from_elements_at_0_K_eV": {"Ga": -3.57}, "in_equilibrium_with": ["the phases into which the crystal would decompose, in its place", "O₂ gas at 1000 K and 1 bar", "solid In₂O₃ from the Materials Project"], "adds_to_formation_energy_eV": 2.95}}, "ground_state": {"method": "r²SCAN", "program": "our DFT code", "energy_above_hull_meV_per_atom": 44, "magnetic_order": "none"}, "notes_on_the_results": {"notes": ["Aligned by the mean electrostatic potential, HSE06's valence-band top lies 0.77 eV below r²SCAN's, and its conduction-band bottom 0.21 eV above r²SCAN's, whose gap is 2.44 eV with the supercell's settings. Unless it is said below, a deep level stays put while those edges move, so its depth changes by that edge's shift.", "The formation energies and levels are from single points in our DFT code with r²SCAN, at the same k-point, on the structures that VASP relaxed: the perfect cell's and the defect's at a charge of +3. The elements' energies are our DFT code's too, as the chemical potentials are. The structures, the spins, the orbitals that decide which states count and the band masses are VASP's. So are r²SCAN's own gap and band edges above.", "The level (+3/+2) is shallow: no deeper state of its electron was found by a search that began in PBEsol, and a hydrogen-like model with a calculated band mass of 0.22 free-electron masses binds it by roughly 0.15 eV. The level (+2/+1) is shallow: no deeper state of its electron was found by a search that began in PBEsol, and a hydrogen-like model with a calculated band mass of 0.22 free-electron masses binds it by roughly 0.068 eV. The level (+1/0) is shallow: no supercell had that charge, and a hydrogen-like model with a calculated band mass of 0.22 free-electron masses binds it by roughly 0.017 eV.", "At a charge of +3, it has 6 O at 1.99 Å.", "These energies put the crystal 42 meV per atom above its competing phases of other formulas, so it is taken as level with them, which narrows the chemical potentials' range or fixes them. From its element at 0 K, whatever else that would form, it costs 0.62 eV less.", "No run was made at a charge of 0, so a deeper state there isn't ruled out. No run was made at a negative charge, since the search stops where PBEsol shows no level of the defect's own for more electrons, so such a state isn't ruled out.", "O₂ is taken as no richer than at 1000 K and 1 bar, and all else is at 0 K. With the Fermi level less than 2.41 eV above the valence-band top its energy is below zero, so it would form until it had pushed the Fermi level back.", "The size correction reaches 1.7 eV, so the energy at a charge of +3 is less sure. Only its likeliest places were calculated, so a lower one may have been missed. Only the nearest neighbours are listed, so longer bonds may be left out. HSE06 often makes so wide a gap too narrow, by a few tenths of an eV or, in the widest, by over 2 eV, so levels may lie further from one edge or both than is given, and one just inside the true gap may be missed. The edges' error also passes into the formation energies of charged states, and of those with a shallow or localised carrier.", "The remaining notes are on the crystal's structure and ground state.", "The crystal lies 44 meV per atom above another structure of this formula, a measured one (COD 4031807) in space group P6_3/mmc."]}, "run_times": {"this_property": ["Our DFT code, r²SCAN single point, 3 runs: from 7 s (10 atoms, 98 k-points) to 56 s (80 atoms, 1 k-point) on 4 vCPUs, summing to 1.8 min.", "Our DFT code, HSE06 single point with band energies (10 atoms, 98 k-points, bands at 3 k-points): 50 s on 16 vCPUs (AMD EPYC).", "Our DFT code, r²SCAN single point with band energies (10 atoms, 196 k-points, bands at 4 k-points): 9 s on 4 vCPUs (AMD EPYC).", "Our DFT code, r²SCAN DFPT Γ-point phonons, permittivity and Born charges with their ground state (10 atoms, 5×5×5 k-mesh, further k-points of its own for the field's response): 31 s on 16 vCPUs (AMD EPYC).", "pydefect, finite-size charge corrections, 7 runs: 2 s each on 4 vCPUs (AMD EPYC), summing to 14 s.", "Its runs, timed or not, include those on the perfect crystal, and any on an element, but not those behind its hull of competing phases."]}}